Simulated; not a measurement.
{"formula": "TaNb2Mn8Al", "space_group": "P3m1", "property": "plasma frequency and Fermi velocity", "method": {"name": "r²SCAN", "program": "The DFT code and BoltzTraP2 26.3.1", "known_error": "In our tests on 28 metals, its plasma frequencies missed the measured ones by 13% in the median and were mostly too high, most of all in the magnets Fe and FeSn, at 1.7 and 2.6 times the measured."}, "notes": ["BoltzTraP2 interpolated the bands from 1246 irreducible k-points. The sums over the Fermi surface are at 300 K, without spin–orbit coupling, averaged over magnetic domains. The plasma frequency is Drude's, unscreened. All electrons are taken to have one mean free path λ, which isn't calculated. Correlations that make electrons heavier are left out.", "These are the figures of the magnetic order that is given, and can change much with that order.", "The remaining notes are on the crystal's structure and ground state.", "A non-collinear magnetic order, of which none was calculated, may be lower.", "r²SCAN can give a metal moments that are too large, or that the real one lacks, and can choose the wrong order."], "caution": "The crystal's structure or ground state is in some doubt; see the notes after the results.", "structure": {"cell": {"a": 4.971, "c": 7.929}, "sites": [["Ta", "1a", 0, 0, 0], ["Nb", "1a", 0, 0, 0.3578], ["Nb", "1b", "1/3", "2/3", 0.8548], ["Mn", "1c", "2/3", "1/3", 0.4292], ["Mn", "1c", "2/3", "1/3", 0.9298], ["Mn", "3d", 0.4952, 0.5048, 0.1786], ["Mn", "3d", 0.8387, 0.1613, 0.6763], ["Al", "1b", "1/3", "2/3", 0.4904]], "relaxed_in": "r²SCAN", "starting_structure": "a calculated one, made by putting other elements into a structure from the Materials Project or the Crystallography Open Database and relaxing it with the learned potential PET-OMat"}, "values": {"plasma_frequency_eV": 1.5, "rms_fermi_velocity_1e5_m_per_s": 1.36, "resistivity_times_mean_free_path_1e-16_ohm_m2": 32.9, "lowest_plasma_frequency_eV": 1.06, "highest_plasma_frequency_eV": 2.13, "resistivity_times_mean_free_path_along_best_axis_1e-16_ohm_m2": 17.6, "resistivity_times_mean_free_path_along_worst_axis_1e-16_ohm_m2": 58.2}, "ground_state": {"method": "r²SCAN", "program": "dft", "energy_above_hull_meV_per_atom": 31, "magnetic_order": "antiferromagnetic"}, "notes_on_the_results": {"notes": ["The plasma frequency is 1.06 eV in the ab plane and 2.13 along c, with a root mean square of 1.50. On their own k-mesh, these sums have 0.66 states per eV and atom at the Fermi level.", "The resistivity times λ is 58.2 × 10⁻¹⁶ Ω m² in the ab plane and 17.6 along c, with a harmonic mean of 32.9.", "The remaining notes are on the crystal's structure and ground state.", "In its magnetic order, a distortion strains the crystal by up to 1.3% and shifts atoms by up to 0.09 Å, which is averaged out in the structure that is given."]}, "run_times": {"this_property": ["r²SCAN single point with band energies, 15 runs (24 atoms, 400 k-points, spin-polarised): from 2.4 min (bands at 70 k-points) to 3.7 min (bands at 160 k-points) on 16 vCPUs (AMD EPYC), summing to 50 min.", "BoltzTraP2, band interpolation and Boltzmann transport, 4 runs (24 atoms, 26 bands): from 5 s (70 irreducible k-points) to 13 s (1,246 irreducible k-points) on 4 vCPUs (AMD EPYC), summing to 28 s.", "Together these used 13 vCPU-hours."]}}